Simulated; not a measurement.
{"formula": "MgAl2O4", "space_group": "Pnma", "property": "surface energy and band edges", "of": {"face": "(2 0 1)", "termination": "Al, with O at 0.14 Å beneath it as cut"}, "method": {"name": "r²SCAN on a slab, with HSE06 for the band edges that are marked so", "program": "dft", "known_error": "In our tests on ten faces, ionisation energies were on average 0.4 eV off in HSE06 and 0.8 in r²SCAN, and up to 1.1 and 1.7 too low (MgO), and seven faces' affinities 0.3 and 0.4 eV off on average, and up to 0.9 and 1.2; the surface energy is untested."}, "notes": ["The band edges are the crystal's own, and leave out the face's states in the gap.", "The cut breaks 19.9 Al–O (1.84 to 1.95 Å) and 13.3 Mg–O (2.16 to 2.30 Å) bonds per nm², for the two new faces together.", "The slab is bare and stoichiometric. A learned potential (PET-OMat) chose its cut and starting positions, from which r²SCAN relaxed it, with its middle held. A reconstruction may have been missed.", "The remaining notes are on the crystal's structure and ground state.", "The measured crystal that matches it was made under high pressure, and may be only metastable at normal pressure.", "A real form can lie above another if it is made at high pressure or temperature. DFT can also misrank two forms, as r²SCAN puts rutile above anatase, and hcp Co above bcc.", "The gap in r²SCAN is typically 20 to 30% too narrow, by our tests."], "caution": "Some of these results are doubtful; see the notes after them.", "values": {"surface_energy_J_per_m2": 1.56, "ionisation_energy_eV": 8.09, "electron_affinity_eV": 1.85, "ionisation_energy_hse06_eV": 8.83, "electron_affinity_hse06_eV": 1.69, "gap_at_face_eV": 4.2, "filled_surface_states_above_valence_top_eV": 0.98, "empty_surface_states_below_conduction_bottom_eV": 1.06, "tensile_surface_stress_averaged_over_directions_N_per_m": 3.8, "outer_atoms_move_out_from_slab_middle_A": {"Al": -0.05}}, "measured": ["Measured on MgAl2O4 (spinel, Fd-3m): mean surface energy 1.8 J/m² (surface enthalpy, average over faces, derived indirectly, oxide melt solution calorimetry).", "Measured on MgAl2O4 (spinel, Fd-3m): mean surface energy 1.8 J/m² (surface enthalpy, derived indirectly, oxide melt solution calorimetry)."], "structure": {"cell": {"a": 8.661, "b": 2.784, "c": 9.932}, "sites": [["Mg", "4c", 0.2451, 0.25, 0.1524], ["Al", "4c", 0.0585, 0.25, 0.3834], ["Al", "4c", 0.0868, 0.25, 0.8967], ["O", "4c", 0.0883, 0.25, 0.5706], ["O", "4c", 0.2992, 0.25, 0.8315], ["O", "4c", 0.3799, 0.25, 0.5292], ["O", "4c", 0.4638, 0.25, 0.2838]], "relaxed_in": "r²SCAN", "starting_structure": "a measured one from the Crystallography Open Database", "slab": {"atoms": 140, "thickness_A": 19.8, "surface_cell": {"a": 2.78, "b": 21.67, "gamma": 90.0}}}, "ground_state": {"method": "r²SCAN", "program": "dft", "energy_above_hull_meV_per_atom": 90, "magnetic_order": "none"}, "notes_on_the_results": {"notes": ["Relaxing forms new Al–O bonds of 1.80 Å in place of severed ones.", "It moves O atoms by up to 2.8 Å, so the values are of a face that has rearranged, and may no longer end as it was cut.", "The gap is wider than any in our tests, so the band edges may be off by more than in those.", "The remaining notes are on the crystal's structure and ground state.", "The crystal lies 90 meV per atom above another structure of this formula, a measured one (COD 9005807) in space group Fd-3m."]}, "run_times": {"this_property": ["The learned potential PET-OMat, first guess at the structure, which DFT may not use (28 atoms): 12 s on 4 vCPUs (Intel Xeon).", "The learned potential PET-OMat, screening and relaxations of candidate slabs, 4 runs: from 3.4 min (at most 128 atoms, 1 face) to 9.5 min (at most 128 atoms, 12 faces) on 16 vCPUs, summing to 23 min.", "r²SCAN relaxation in a fixed cell, 6 runs (cell with vacuum): from 23 s (84 atoms, 6 k-points, 5 steps) to 74 s (168 atoms, 6 k-points, 6 steps) on 16 vCPUs (AMD EPYC), summing to 4.8 min.", "r²SCAN single point, 10 runs: from 11 s (56 atoms, 36 k-points) to 82 s (168 atoms, 12 k-points, cell with vacuum) on 16 vCPUs (AMD EPYC), summing to 5.5 min.", "r²SCAN single point, 2 runs (28 atoms): 10 s (72 k-points) and 11 s (56 k-points) on 4 vCPUs (AMD EPYC).", "r²SCAN single point with band energies, 3 runs (cell with vacuum): from 94 s (140 atoms, 8 k-points, bands at 19 k-points) to 3.1 min (168 atoms, 12 k-points, bands at 22 k-points) on 16 vCPUs (AMD EPYC), summing to 6.7 min.", "r²SCAN single point with band energies, 2 runs (28 atoms, bands at 1 k-point): 8 s (24 k-points) and 9 s (32 k-points) on 4 vCPUs (AMD EPYC).", "HSE06 single point (28 atoms, 24 k-points): 16 s on 16 vCPUs (AMD EPYC).", "HSE06 single point, 2 runs (cell with vacuum): 6.0 min (56 atoms, 10 k-points) and 22 min (84 atoms, 5 k-points) on 16 vCPUs (AMD EPYC).", "HSE06 single point, unfinished (112 atoms, 6 k-points, cell with vacuum): 7.5 h on 16 vCPUs (AMD EPYC).", "Together these used 138 vCPU-hours.", "These runs were for 3 cuts of its faces together."]}}